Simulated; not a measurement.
{"formula": "Mn3Sn2V(PO4)6", "space_group": "R3", "property": "band gap", "method": {"name": "HSE06, without phonons or spin–orbit coupling, but for the values that name the coupling", "program": "dft", "known_error": "In our tests on 44 magnetic insulators of 3d metals, HSE06 missed the measured gap, mostly an edge of absorption, by 0.7 eV on average, and was usually too wide."}, "notes": ["HSE06 can hold up moments and open a false gap in a compound that is really a metal, as many with one d electron or a mixed valence are.", "That is with the moments along c, and is only an estimate, since a magnet's band edges may be other states in the two methods.", "Coordinates of k are in the reciprocal axes of the conventional cell.", "The remaining notes are on the crystal's structure and ground state.", "r²SCAN+U can choose the wrong magnetic order, or give one to a crystal that really has none."], "caution": "The crystal's structure or ground state is in some doubt; see the notes after the results.", "structure": {"cell": {"a": 8.516, "c": 21.74}, "sites": [["Mn", "3a", 0, 0, 0], ["Mn", "3a", 0, 0, 0.1999], ["Mn", "3a", 0, 0, 0.5042], ["Sn", "3a", 0, 0, 0.3509], ["Sn", "3a", 0, 0, 0.85], ["V", "3a", 0, 0, 0.7037], ["P", "9b", 0.0028, 0.7084, 0.0965], ["P", "9b", 0.0337, 0.3686, 0.274], ["O", "9b", 0.0177, 0.2306, 0.5455], ["O", "9b", 0.0254, 0.1877, 0.9445], ["O", "9b", 0.0239, 0.1957, 0.6607], ["O", "9b", 0.0509, 0.1962, 0.2844], ["O", "9b", 0.1131, 0.6665, 0.8258], ["O", "9b", 0.1734, 0.7043, 0.711], ["O", "9b", 0.1621, 0.6831, 0.4277], ["O", "9b", 0.1897, 0.7216, 0.0831]], "relaxed_in": "r²SCAN+U (U = 1.7 eV on Mn and 1 eV on V)", "starting_structure": "a calculated one from the Alexandria database"}, "values": {"band_gap_eV": 2.28, "gap_type": "direct", "valence_top_at": "zone-boundary point k = (0, 0.5, 1)", "conduction_bottom_at": "zone-boundary point k = (0, 0.5, 1)", "least_direct_gap_eV": 2.28, "band_gap_with_spin_orbit_eV": 2.27, "sizes_of_the_largest_moments_within_atomic_spheres_μB": {"Mn": 4.23, "V": 0.78}}, "ground_state": {"method": "r²SCAN+U", "program": "dft", "energy_above_hull_meV_per_atom": 114, "band_gap_eV": 1.02, "band_gap_with_spin_orbit_eV": 1.01, "magnetic_order": "ferromagnetic", "kind_of_order_is_decided_in_this_method": false}, "notes_on_the_results": {"notes": ["Both edges belong to the majority spin.", "The conduction bands are as low at the zone-boundary point k = (0.5, 0, 0.5), to within 0.01 eV.", "The gap with spin–orbit coupling is HSE06's, less the 0.01 eV that the coupling takes from the gap in r²SCAN+U on this structure.", "The remaining notes are on the crystal's structure and ground state.", "The magnetic order is undecided, since the lowest states are too close to rank with confidence.", "The gap depends on the order: in r²SCAN+U and on the same k-points, another state, with opposed spins and no net moment, has a gap that is 0.09 eV wider."]}, "run_times": {"this_property": ["HSE06 single point with band energies (36 atoms, 16 k-points, bands at 2 k-points, spin-polarised): 2.0 min on 16 vCPUs (AMD EPYC)."]}}